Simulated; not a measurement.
{"formula": "Li6Ir2Ga", "space_group": "R-3m", "property": "orbital make-up of the electronic states", "method": {"name": "r²SCAN, with Löwdin's projections of the states", "program": "our DFT code", "known_error": "In our tests on 61 crystals, our DFT code and VASP agreed within 0.05 eV on a centre and 1 point on a share nine times in ten, but another choice of orbitals often changes a share by 10 to 60% of itself, and typically moves a centre by 0.1 eV, or by 0.3 for an early metal's d and 0.7 for a metal's p."}, "notes": ["Our DFT code projects the states on free atoms' orbitals, made orthogonal by Löwdin's method, and our own script averages over energy, so counts and shares are approximate.", "A shell's centre is the mean energy of the middle 80% of its filled states, over all its element's atoms, and its marks are the means around their 10% and 90% points. Its count includes its share of the bonds, so a formally empty shell has one too.", "Energies are from the Fermi level, and states are counted down to −12 eV, or −17 for Ga 4s and Ga 4p. A shell may have gaps between its marks, so its centre is a mean and needn't be a level. Weight in a distant band can pull a mark far out, and the centre too.", "Densities of states are of both spins, and are converged to about 5%, except beside narrow peaks and in dips. Those at the Fermi level are averaged over about 0.1 eV, so beside a steep edge they take in its tail.", "These states are calculated without spin–orbit coupling, which would split Ir 5d."], "caution": "Some of these results are doubtful; see the notes after them.", "values": {"filled_shells": {"Ir 5d": {"electrons_per_atom": 8.4, "centre_eV": -2.11, "lower_mark_eV": -3.5, "upper_mark_eV": -0.9}, "Ga 4s": {"electrons_per_atom": 1.4, "centre_eV": -6.44, "lower_mark_eV": -7.6, "upper_mark_eV": -2.3}, "Ga 4p": {"electrons_per_atom": 2.7, "centre_eV": -2.48, "lower_mark_eV": -4.4, "upper_mark_eV": -0.5}}, "states_at_the_fermi_level_per_eV_per_atom": 0.33, "mean_states_per_eV_per_atom_in_ranges_from_the_fermi_level": {"−1.5 to 0 eV": 0.57, "−0.3 to 0 eV": 0.32, "0 to 0.3 eV": 0.33, "0 to 1.5 eV": 0.32}, "shares_at_the_fermi_level_percent": {"Ir 5d": 34, "Ga 4p": 23, "Ga 4s": 1, "the rest": 41}, "states_at_the_fermi_level_per_eV_per_atom_of_its_element": {"Ir 5d": 0.51, "Ga 4s": 0.044, "Ga 4p": 0.7}}, "structure": {"cell": {"a": 7.518, "c": 7.425}, "sites": [["Li", "18f", 0.3279, 0, 0], ["Ir", "6c", 0, 0, 0.1703], ["Ga", "3b", 0, 0, 0.5]], "relaxed_in": "r²SCAN", "starting_structure": "a calculated one from the Alexandria database"}, "ground_state": {"method": "r²SCAN", "program": "our DFT code", "energy_above_hull_meV_per_atom": 41, "magnetic_order": "none"}, "notes_on_the_results": {"notes": ["Within 1.5 eV of the Fermi level the density of states, per eV and atom and averaged over about 0.1 eV, is highest (1.27) at −1.20 eV. It stays above half of that from −1.78 to −1.02 eV, which reaches beyond those 1.5 eV. Within 1.5 eV of the Fermi level it is lowest (0.25) at −0.60 eV.", "The rest of the states lies in shells that aren't named, such as most elements' outer s, or in no orbital, as between the atoms. At the Fermi level it is so large that the named shells are a poor description. Most metals' empty p shells aren't projected on, so their neighbours' counts and shares take in part of that weight."]}, "run_times": {"this_property": ["Our DFT code, r²SCAN single point with density of states (9 atoms, 7×7×7 k-mesh, 14×14×14 k-mesh for the density of states): 12 s on 16 vCPUs (Intel Xeon)."]}}